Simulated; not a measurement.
{"formula": "Y4ScSe4", "space_group": "I4/m", "property": "electric field gradients and quadrupole couplings", "method": {"name": "r²SCAN", "program": "dft", "known_error": "In our tests on 74 crystals, none a known magnet or with a U, 83 quadrupole couplings lay typically 10% from the measured ones, but small ones can be far off, and in four salts with nearly degenerate d orbitals Fe's Mössbauer splittings were mostly 1.6 to 3 times too large."}, "notes": ["The gradients are for atoms at rest. Vzz is the tensor's principal value of largest size. A coupling is the size of eQVzz/h, for the isotope's tabulated quadrupole moment Q (Stone, IAEA, INDC(NDS)-0833, 2021)."], "caution": "Some of these results are doubtful; see the notes after them.", "values": {"sites": {"Y": {"Vzz_1e21_V_per_m2": -0.35, "asymmetry": 0.91}, "Sc": {"Vzz_1e21_V_per_m2": -0.68, "asymmetry": 0.25, "Vzz_axis": "along c", "isotope": "45Sc", "quadrupole_coupling_size_MHz": 3.62, "highest_NQR_line_MHz": 0.771}, "Se": {"Vzz_1e21_V_per_m2": -1.03, "asymmetry": 0.27}}}, "structure": {"cell": {"a": 8.813, "c": 5.739}, "sites": [["Y", "8h", 0.2127, 0.4048, 0], ["Sc", "2a", 0, 0, 0], ["Se", "8h", 0.0919, 0.7048, 0]], "relaxed_in": "r²SCAN", "starting_structure": "a calculated one from the Alexandria database"}, "ground_state": {"method": "r²SCAN", "program": "dft", "energy_above_hull_meV_per_atom": 78, "magnetic_order": "antiferromagnetic"}, "notes_on_the_results": {"notes": ["At Sc, a coarser mesh of k-points changes the gradient by 8%.", "At Y and Se, a coarser mesh of k-points may change the gradient by up to a quarter, or by 0.04 × 10²¹ V/m² where it is small.", "The gradients are those of the magnetic state, whose order, uneven filling of the orbitals or slight distortion can give a site a gradient or an asymmetry that the structure's symmetry forbids. Where it makes a site's atoms differ, the largest is given. Vzz runs from −0.35 to −0.25 at Y and from −1.03 to −0.99 at Se. An NQR line leaves out the hyperfine field of that order, which would split it.", "Where the asymmetry is near 1, Vzz's sign and axis say little.", "The remaining notes are on the crystal's structure and ground state.", "DFT often gives a metal weak moments that the real one lacks, so this one's may not be real."]}, "run_times": {"this_property": ["r²SCAN single point with electric field gradients, 2 runs (18 atoms, spin-polarised): 89 s (192 k-points) and 2.8 min (432 k-points) on 16 vCPUs (AMD EPYC)."]}}